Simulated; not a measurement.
{"formula": "Pt2O3F2", "space_group": "P-1", "property": "plasma frequency and Fermi velocity", "method": {"name": "r²SCAN", "program": "The DFT code and BoltzTraP2 26.3.1", "known_error": "In our tests on 28 metals, its plasma frequencies missed the measured ones by 13% in the median and were mostly too high, most of all in the magnets Fe and FeSn, at 1.7 and 2.6 times the measured."}, "notes": ["BoltzTraP2 interpolated the bands from 1838 irreducible k-points. The sums over the Fermi surface are at 300 K, without spin–orbit coupling. The plasma frequency is Drude's, unscreened. All electrons are taken to have one mean free path λ, which isn't calculated. Correlations that make electrons heavier are left out.", "These are the figures of the magnetic order that is given, and can change much with that order.", "The remaining notes are on the crystal's structure and ground state.", "Without a U, r²SCAN can turn an insulating oxide or halide with moments into a metal.", "r²SCAN can give a metal moments that are too large, or that the real one lacks, and can choose the wrong order."], "caution": "The crystal's structure or ground state is in some doubt; see the notes after the results.", "structure": {"cell": {"a": 4.627, "b": 5.489, "c": 6.726, "alpha": 79.12, "beta": 70.67, "gamma": 89.03}, "sites": [["Pt", "2i", 0.091, 0.2189, 0.3027], ["Pt", "2i", 0.3935, 0.3028, 0.7019], ["O", "2i", 0.0004, 0.5542, 0.1948], ["O", "2i", 0.1938, 0.8607, 0.3996], ["O", "2i", 0.4084, 0.3565, 0.3987], ["F", "2i", 0.189, 0.9527, 0.8068], ["F", "2i", 0.4188, 0.2537, 0.0019]], "relaxed_in": "r²SCAN", "starting_structure": "a calculated one from the Open Quantum Materials Database"}, "values": {"plasma_frequency_eV": 1.04, "rms_fermi_velocity_1e5_m_per_s": 1.23, "resistivity_times_mean_free_path_1e-16_ohm_m2": 61.3, "lowest_plasma_frequency_eV": 0.69, "highest_plasma_frequency_eV": 1.35, "resistivity_times_mean_free_path_along_best_axis_1e-16_ohm_m2": 39.7, "resistivity_times_mean_free_path_along_worst_axis_1e-16_ohm_m2": 112, "spin_polarisation_of_current_percent": -25}, "ground_state": {"method": "r²SCAN", "program": "dft", "energy_above_hull_meV_per_atom": 79, "magnetic_order": "ferromagnetic", "kind_of_order_is_decided_in_this_method": false}, "notes_on_the_results": {"notes": ["The plasma frequency is 1.35 eV at 15° from [110], 0.96 at 14° from [1−11] and 0.69 at 9° from [10−1], with a root mean square of 1.04.", "The resistivity times λ is 39.7 × 10⁻¹⁶ Ω m² at 16° from [110], 67.8 at 10° from [1−11] and 112 at 10° from [10−1], with a harmonic mean of 61.3.", "The mean plasma frequency is 0.64 eV for the majority spin and 0.82 eV for the minority spin, which add in squares. In these sums the two spins have 0.11 and 0.19 states per eV and atom, with root-mean-square velocities of 1.24 and 1.22 × 10⁵ m/s. With one relaxation time, the current's spin polarisation is 25%, in favour of the minority spin.", "The remaining notes are on the crystal's structure and ground state.", "The magnetic order is undecided, since the lowest states are too close to rank with confidence.", "Spin–orbit coupling takes the ground state's density of states at the Fermi level from 0.30 to 0.16 per eV per atom.", "The moments vanish in a run with spin–orbit coupling, so the magnetic order that is given may exist only without it."]}, "run_times": {"this_property": ["r²SCAN single point with band energies, 7 runs (14 atoms, 630 k-points, spin-polarised): from 55 s (bands at 272 k-points) to 72 s (bands at 320 k-points) on 16 vCPUs (AMD EPYC), summing to 7.3 min.", "BoltzTraP2, band interpolation and Boltzmann transport, 3 runs (14 atoms, 8 bands): from 3 s (272 irreducible k-points) to 13 s (1,838 irreducible k-points) on 4 vCPUs (Intel Xeon), summing to 20 s.", "Together these used 2.0 vCPU-hours."]}}